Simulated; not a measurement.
{"stack_from_the_bottom_up": "Rh(111) | about 3 N atoms per nm² | Rh(111)", "subject": "The electrical resistance and the adhesion of a join that holds foreign atoms, such as an etch, a precursor or the air leaves, as at the floor of a via in a chip's wiring.", "series": ["Conductors on both sides of about 3 N atoms per nm² (what changes is the conductor)", "N between two crystals of Rh(111) (what changes is its amount)", "About 3 foreign atoms per nm² between two crystals of Rh(111) (what changes is their element)"], "method": {"structure": "Plane-wave PAW r²SCAN in our DFT code, at 0 K, with a smooth cutoff centred on 510 eV and no spin–orbit coupling. The slab has 92 atoms and 56 Å², with vacuum beyond it and a dipole correction. Its crystals share one plane lattice, at which each bulk was relaxed along the normal. Each lead's outer planes keep that bulk's spacing, and the upper ones move as one block. The rest was relaxed with 16 k-points in the plane and 0.2 eV of Gaussian smearing, without spin.", "search": "The learned potentials PET-MAD-XS and PET-MAD proposed forms, in 720 relaxations and short anneals. Those varied each crystal's translation and twin, the foreign atoms' places, and the number of each lead's atoms at its face (by whole formula units), which come from or go to its bulk. 4 of 4 independent searches ended within 0.01 J/m² of PET-MAD's lowest. r²SCAN relaxed 13 forms, and the lowest that kept both leads' crystals whole is given. The faces, their orientation and the repeat were chosen, and the foreign atoms were kept at the join and from forming a gas's molecules, so their loss wasn't tried.", "resistance": "Landauer transmission at zero bias between two semi-infinite perfect crystals, from plane-wave PAW DFT in our DFT code, in r²SCAN, PBEsol and LAK (the meta-GGA of Lebeda, Aschebrock and Kümmel), all on one structure. The junction's potential comes from a slab of 182 atoms, with about 15 Å or more of each crystal, k-points that span 38 Å or more, a Gaussian smearing of 0.1 eV and no search for lower electronic states. Each crystal's potential comes from a bulk run of its own. The plane waves fade out smoothly around 510 eV in r²SCAN, 480 eV in PBEsol and 570 eV in LAK. The conductance per area, G, is averaged over the electrons' energies at 300 K, with the atoms at rest, and is summed over 57 inequivalent k-points in r²SCAN, on a fixed mesh of 14×14. With G₁ and G₂ the perfect crystals' ballistic conductances, the specific resistance is 1/G − (1/G₁ + 1/G₂)/2, a formula that takes the arriving electrons' directions to be randomised. 1 fΩ m² is 10⁻¹⁵ Ω m².", "adhesion": "The work of separation is the least that was found for a cut at the join, with the foreign atoms free to take any place on either face, so a fast crack may need more. The leads' atoms only relax after each such move, though that can rebuild a face. None comes from or goes to the bulk on parting, so the faces keep any vacancies of the join. The potentials relaxed 696 partings, and r²SCAN their best 6. Those came from two independent searches, whose works agreed within 0.01 J/m². They tried other places for the foreign atoms only in cuts that ran among them or within about a plane of the nearest, though then from any depth, and only relaxed the other cuts. Each half keeps the stack's plane lattice, and was shaken and relaxed by r²SCAN, with no other search for reconstructions. The energies are single points with 28 k-points and 0.15 eV of smearing, extrapolated to none, each with a search for lower electronic states, which tries other magnetic orders in r²SCAN only. PBEsol and RPBE use r²SCAN's structures, scaled evenly to their own mean volume of the two leads."}, "checks_and_errors": {"resistance": "This method missed its lab check. On sharp joins of 27 pairs of elemental metals, the main method differed from the resistances measured in cold, mostly sputtered multilayers by a factor of 1.8 on average, with 16 too high, and several off by over threefold. A magnet counted by a quarter of the sum of its two spins' resistances. Without the 4 pairs that mix most in those samples the mean factor was 1.6. Where two pairs' measurements differ by over 75%, it ordered them rightly 83% of the time. Through a layer of h-BN it was many orders of magnitude under the one measurement, whose transferred sheet may not have been in clean contact. We found no usable measurement for a conducting liner, a residue or a compound's join. As a second code, SIESTA with TBtrans repeated 88 of our smaller junctions in PBEsol, on the same structures and by the same formula. Of those, 53 had a liner or residue, and 81 were drawn at random. It gave no result on 2 more. It hadn't finished 2 more. Our DFT code's whole resistance differed from SIESTA's by a median 1.9%, and by at most 17%.", "adhesion": "Works of adhesion missed our lab check, on 12 similar pairs, nearly all with Cu. Clean cells at 0 K differed from the measurements, most of which were made hot, by 99% of their size on average (10 too high).", "our_tests_of_these_stacks": "In 12 stacks, longer leads with refined k-points moved the resistance by under 4%, but by 9% through graphene. In eight, denser k-points moved the work by under 1%. The structure is far less sure. Nearly tied forms have differed twofold in resistance. In ten such joins a repeat of 1.6 to 2 times the area, with nearly the same amount, changed the resistance by a median 11% and by up to 33%. It changed the work by a median 11% and by up to 43%, except that the weakest join's doubled. Those changes include any misses of the searches. In 12 drawn at random, a search of twice the effort from another seed ended over 0.01 J/m² lower twice and higher twice, by up to 0.09 J/m² (about 4% of a typical work). ", "limits": "A join with foreign atoms is in the lowest form that was found with the conductors' faces free to rearrange, and not as a process would leave it. Leads of one conductor are aligned or twinned, so their clean join has no ordinary grain boundary and little or no resistance, whereas two conductors' has its own. The repeat is too small for wide islands. Semilocal functionals can make an oxide or a halide conduct too well."}, "layers_in_r²SCAN": {"lower Rh": {"crystal": "fcc", "surface_cells": 9, "principal_strains_in_the_plane_percent": [0.0, 0.0], "strain_along_the_normal_percent": 0.0}, "N": {"atoms": {"N": 2}, "atoms_per_nm2": 3.6, "range_of_their_heights_A": 0.02}, "upper Rh": {"crystal": "fcc", "surface_cells": 9, "principal_strains_in_the_plane_percent": [0.0, 0.0], "strain_along_the_normal_percent": 0.0, "least_angle_between_its_closest_rows_and_those_of_the_crystal_below_deg": 0, "orientation": "the lower lead's"}, "the_conductor's_atoms_at_the_join_beyond_two_perfect_faces": 0}, "resistance": {"by_method": {"r²SCAN": {"conductance_per_fOhm_m2": 1.534, "perfect_crystal's_ballistic_conductance_per_fOhm_m2": 2.17, "percent_of_channels_reflected": 29.4, "change_in_the_resistance_on_every_other_k_point_percent": 2.3}, "PBEsol": {"conductance_per_fOhm_m2": 1.537, "perfect_crystal's_ballistic_conductance_per_fOhm_m2": 2.17, "percent_of_channels_reflected": 29.0, "change_in_the_resistance_on_every_other_k_point_percent": 0.2}, "LAK": {"conductance_per_fOhm_m2": 1.547, "perfect_crystal's_ballistic_conductance_per_fOhm_m2": 2.22, "percent_of_channels_reflected": 30.2, "change_in_the_resistance_on_every_other_k_point_percent": 2.0}}, "range_across_methods_as_percent_of_their_mean": 3.3, "what_it_adds_to_a_via_of_10_by_10_nm_in_r²SCAN_ohm": 1.92}, "adhesion": {"the weakest cut": {"work_of_separation_J_m2": {"r²SCAN": 3.25, "PBEsol": 3.62, "RPBE": 2.44}, "N_atoms_on_each_half": {"lower": 1, "upper": 1}, "outer_layers_of_each_relaxed_half_ending_at_its_face": {"lower": "9 Rh / 9 Rh / 1 N", "upper": "9 Rh / 9 Rh / 1 N"}, "work_functions_of_the_parted_faces_in_r²SCAN_eV": {"lower half": 5.3, "upper half": 5.3}}}, "other_low_forms": [{"r²SCAN_energy_over_the_given_form_J_m2": 0.009, "r²SCAN_specific_resistance_fOhm_m2": 0.211}, {"upper_lead's_orientation": "turned by 180° about the normal from the given form's", "r²SCAN_energy_over_the_given_form_J_m2": 0.032, "r²SCAN_specific_resistance_fOhm_m2": 0.291}], "with_copper_for_comparison": {"Cu(111) | about 3 N atoms per nm² | Cu(111)": {"specific_resistance_fOhm_m2": {"r²SCAN": 0.542, "PBEsol": 0.532, "LAK": 0.56}, "work_of_separation_J_m2": {"r²SCAN": 2.88, "PBEsol": 3.02, "RPBE": 1.98}}}, "bonds_and_charges_in_r²SCAN": {"N": {"its_atoms": {"N": {"atoms": 2, "mean_bader_charge_e": -0.9, "mean_hirshfeld_moment_muB": 0.0}}, "their_neighbours": {"N-Rh": {"shortest_A": 2.01, "within_2.56_A": {"for_each_atom": 6.0, "mean_A": 2.01}}}, "the_leads'_atoms_that_it_touches_beyond_that_range": {"Rh": {"atoms": 12, "mean_bader_charge_e": 0.14, "mean_hirshfeld_moment_muB": 0.0}}}, "the leads' deeper relaxed planes": {"lower Rh": {"Rh": {"atoms": 18, "mean_bader_charge_e": 0.0, "mean_hirshfeld_moment_muB": -0.07}}, "upper Rh": {"Rh": {"atoms": 18, "mean_bader_charge_e": 0.0, "mean_hirshfeld_moment_muB": 0.07}}}, "net_bader_charge_e_per_nm2": {"N": -3.2}}, "notes": ["From the bottom up, the repeat's layers of atoms around the N are 9 Rh / 9 Rh / 2 N / 9 Rh / 9 Rh, with 2.2, 1.2, 1.2 and 2.2 Å between their mean heights. The plane there that the fewest bonds between the leads' atoms cross has 80% as many as in the lower crystal, counting a bond as fading from 2.77 to 3.09 Å.", "r²SCAN found moments of up to 0.4 μB in the stack, 0.5 μB in the lower half and 0.5 μB in the upper half, counting the slab's far faces. The other methods' single points lost them, so those moments may be an artefact of r²SCAN."], "structure": {"about": "The relaxed slab. Its first 18 atoms and its next 18 are perfect crystal, which the lower and the upper lead continue.", "cell_A": [[8.0626, 0.0, 0.0], [-4.0313, 6.9825, 0.0], [0.0, 0.0, 33.0]], "atoms_A": [["Rh", 2.688, 3.103, 8.694], ["Rh", 1.344, 5.431, 8.694], ["Rh", 4.031, 0.776, 8.694], ["Rh", 5.375, 3.103, 8.694], ["Rh", 4.031, 5.431, 8.694], ["Rh", 6.719, 0.776, 8.694], ["Rh", 0.0, 3.103, 8.694], ["Rh", -1.344, 5.431, 8.694], ["Rh", 1.344, 0.776, 8.694], ["Rh", 1.344, 3.879, 6.5], ["Rh", 0.0, 6.207, 6.5], ["Rh", 2.688, 1.552, 6.5], ["Rh", 4.031, 3.879, 6.5], ["Rh", 2.688, 6.207, 6.5], ["Rh", 5.375, 1.552, 6.5], ["Rh", -1.344, 3.879, 6.5], ["Rh", -2.688, 6.207, 6.5], ["Rh", 0.0, 1.552, 6.5], ["Rh", 2.688, -0.004, 24.22], ["Rh", 1.344, 2.324, 24.22], ["Rh", 0.0, 4.651, 24.22], ["Rh", 5.375, -0.004, 24.22], ["Rh", 4.031, 2.324, 24.22], ["Rh", 2.688, 4.651, 24.22], ["Rh", 0.0, -0.004, 24.22], ["Rh", -1.344, 2.324, 24.22], ["Rh", -2.687, 4.651, 24.22], ["Rh", 0.0, 6.203, 26.415], ["Rh", 2.688, 1.548, 26.415], ["Rh", 1.344, 3.875, 26.415], ["Rh", 2.688, 6.203, 26.415], ["Rh", 5.375, 1.548, 26.415], ["Rh", 4.031, 3.875, 26.415], ["Rh", -2.687, 6.203, 26.415], ["Rh", 0.0, 1.548, 26.415], ["Rh", -1.344, 3.875, 26.415], ["Rh", 6.751, 0.757, 15.243], ["Rh", 5.375, 3.138, 15.244], ["Rh", 3.966, 5.392, 15.262], ["Rh", 1.344, 0.85, 15.263], ["Rh", 0.024, 3.116, 15.32], ["Rh", -1.278, 5.392, 15.262], ["Rh", 4.0, 0.757, 15.243], ["Rh", 2.663, 3.116, 15.32], ["Rh", 1.344, 5.403, 15.322], ["Rh", 5.375, 1.55, 13.019], ["Rh", 4.028, 3.873, 13.069], ["Rh", 2.682, 6.205, 13.07], ["Rh", -0.002, 1.556, 13.07], ["Rh", -1.34, 3.873, 13.069], ["Rh", -2.687, 6.206, 13.04], ["Rh", 2.69, 1.556, 13.07], ["Rh", 1.344, 3.879, 13.087], ["Rh", 0.006, 6.205, 13.07], ["Rh", 4.026, 2.33, 10.863], ["Rh", 2.687, 4.653, 10.87], ["Rh", 1.344, 6.974, 10.863], ["Rh", -1.338, 2.33, 10.863], ["Rh", -2.688, 4.652, 10.863], ["Rh", -0.001, 0.0, 10.863], ["Rh", 1.344, 2.327, 10.869], ["Rh", 0.0, 4.653, 10.87], ["Rh", 2.688, 0.0, 10.863], ["Rh", -1.278, 2.362, 17.653], ["Rh", 5.375, 4.617, 17.671], ["Rh", 8.031, 0.015, 17.671], ["Rh", 1.344, 2.351, 17.593], ["Rh", 0.024, 4.638, 17.595], ["Rh", 2.719, 0.015, 17.672], ["Rh", 3.966, 2.362, 17.653], ["Rh", 2.663, 4.638, 17.595], ["Rh", 1.344, 6.905, 17.652], ["Rh", 0.006, 1.549, 19.845], ["Rh", -1.34, 3.881, 19.846], ["Rh", -2.687, 6.204, 19.896], ["Rh", 2.682, 1.549, 19.845], ["Rh", 1.344, 3.875, 19.828], ["Rh", -0.002, 6.198, 19.845], ["Rh", 5.375, 1.548, 19.875], ["Rh", 4.028, 3.881, 19.846], ["Rh", 2.69, 6.198, 19.845], ["Rh", 1.344, 0.78, 22.052], ["Rh", 0.0, 3.101, 22.045], ["Rh", -1.338, 5.425, 22.051], ["Rh", 4.031, 0.772, 22.052], ["Rh", 2.687, 3.101, 22.045], ["Rh", 1.344, 5.427, 22.045], ["Rh", 6.72, 0.772, 22.052], ["Rh", 5.375, 3.103, 22.052], ["Rh", 4.026, 5.425, 22.051], ["N", 5.375, 1.549, 16.469], ["N", -2.687, 6.205, 16.445]]}, "run_times": ["r²SCAN relaxation of a bulk crystal, in our DFT code (1 atoms): 6 s on 8 vCPUs (AMD EPYC).", "r²SCAN relaxation of the bulk crystals on their common plane lattice, in our DFT code (1 atoms): 12 s on 16 vCPUs (AMD EPYC).", "search for the stack's forms with the learned potentials PET-MAD-XS and PET-MAD, 4 runs (92 atoms): 862 to 1,239 s each on 16 vCPUs (AMD EPYC).", "r²SCAN relaxation of the stack, in our DFT code, 13 runs (91 to 92 atoms): 395 to 613 s each on 16 vCPUs (AMD EPYC).", "r²SCAN single point of a strained bulk crystal, in our DFT code (1 atoms): 16 s on 16 vCPUs (AMD EPYC).", "r²SCAN single point, in our DFT code, 7 runs (46 to 92 atoms): 33 to 104 s each on one H200.", "search for the weakest cut with the learned potentials PET-MAD-XS and PET-MAD, 2 runs (92 atoms): 131 to 144 s each on 16 vCPUs (AMD EPYC).", "r²SCAN relaxation of one of the parted halves, in our DFT code, 14 runs (45 to 47 atoms): 10 to 20 s each on one H200.", "PBEsol relaxation of a bulk crystal, in our DFT code (1 atoms): 5 s on 8 vCPUs (AMD EPYC).", "PBEsol single point, in our DFT code, 3 runs (46 to 92 atoms): 12 to 25 s each on one H200.", "RPBE relaxation of a bulk crystal, in our DFT code (1 atoms): 5 s on 8 vCPUs (AMD EPYC).", "RPBE single point, in our DFT code, 3 runs (46 to 92 atoms): 19 to 35 s each on one H200.", "r²SCAN transmission in our DFT code, 3 runs (182 atoms): 79 to 106 s each on one H200.", "PBEsol transmission in our DFT code (182 atoms): 71 s on one H200.", "LAK transmission in our DFT code (182 atoms): 79 s on one H200."]}